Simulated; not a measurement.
{"formula": "LaAu5Ge2", "space_group": "Immm", "property": "band gap", "method": {"name": "HSE06, without phonons or spin–orbit coupling", "program": "dft", "known_error": "In our tests HSE06 closed several narrow gaps, of up to 0.3 eV, and an optical one of 0.75 eV. A zero can also be false where the real crystal has a lower symmetry."}, "values": {"band_gap_eV": 0.0, "band_gap_with_spin_orbit_eV": null}, "structure": {"cell": {"a": 4.378, "b": 7.249, "c": 10.224}, "sites": [["La", "2a", 0, 0, 0], ["Au", "2d", 0.5, 0, 0.5], ["Au", "8l", 0, 0.1965, 0.3605], ["Ge", "4j", 0.5, 0, 0.251]], "relaxed_in": "r²SCAN", "starting_structure": "a calculated one from the Alexandria database"}, "ground_state": {"method": "r²SCAN", "program": "dft", "energy_above_hull_meV_per_atom": 48, "band_gap_eV": 0.0, "band_gap_with_spin_orbit_eV": 0.0, "magnetic_order": "none"}, "notes_on_the_results": {"notes": ["HSE06 with spin–orbit coupling wasn't run, since so plain a metal would have no gap with it either."]}, "run_times": {"this_property": ["HSE06 single point with band energies (8 atoms, 128 k-points, bands at 7 k-points): 27 s on 16 vCPUs (AMD EPYC)."]}}